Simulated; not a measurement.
{"formula": "Ba2SrGe2", "space_group": "Immm", "property": "optical response and colour of a metal", "method": {"name": "r²SCAN", "program": "dft", "known_error": "In our tests on 21 metals, its reflectance near 633 nm missed the measured one by 4 percentage points in the median, but by 19 to 28 in copper, TiN and AuAl₂, and in an earlier test by 38 in VN."}, "notes": ["The spectrum is that of independent particles, without local fields or spin–orbit coupling. The free electrons' damping isn't calculated, but taken as 0.1 eV. The transitions between bands are smeared by 0.1 eV, and their lifetimes, which would smooth peaks and dips, are left out.", "A reflectance is a flat surface's at normal incidence, and the colour is that of its mirror reflection in daylight. They and ε are means over polarisations. The film is free-standing and has that mean ε, and the sunlight is AM1.5G. The sphere is far smaller than the wavelength, and a value for a range is a mean over photon energy."], "caution": "Some of these results are doubtful; see the notes after them.", "values": {"unscreened_plasma_energy_of_free_electrons_eV": null, "polarisation_of_plasmon_and_onset": "none, as they are those of the mean ε", "lowest_plasmon_eV": null, "interband_onset_eV": null, "reflectance_percent": {"450 nm": 44, "550 nm": 49, "633 nm": 47, "650 nm": 47}, "permittivity_at_633_nm": {"ε1": 7.9, "ε2": 17}, "interband_ε2": {"0.5 eV": 6.8, "0.75 eV": 9.2, "1 eV": 8.9, "1.25 eV": 9.7, "1.5 eV": 17, "2 eV": 17, "3 eV": 10, "5 eV": 4.3}, "colour_CIELAB": {"L*": 75, "a*": -1, "b*": 5, "C*": 5}, "sunlight_absorbed_by_an_opaque_piece_percent": 56, "daylight_through_a_10_nm_film_percent": 28, "width_of_hyperbolic_range_eV": 0.0, "absorption_of_a_small_sphere_in_water_um2_per_um3": {"400 to 700 nm": 17, "700 to 1350 nm": 3.3}, "mean_interband_ε2_from_800_to_2500_nm": 10}, "structure": {"cell": {"a": 5.008, "b": 7.064, "c": 10.017}, "sites": [["Ba", "4i", 0, 0, 0.3062], ["Sr", "2b", 0, 0.5, 0.5], ["Ge", "4g", 0, 0.3055, 0]], "relaxed_in": "r²SCAN", "starting_structure": "a calculated one from the Alexandria database"}, "ground_state": {"method": "r²SCAN", "program": "dft", "energy_above_hull_meV_per_atom": 96, "magnetic_order": "none"}, "notes_on_the_results": {"notes": ["In this method it is a semimetal, whose few free carriers depend on how the Fermi level is smeared. Their plasma energy comes out about 0.9 eV (1.1 along a, 0.7 along b and 1.0 along c), which is too rough to count as a value, and the plasmon gets none either.", "Up to 8 eV, the mean ε₂ of the transitions between bands has a local peak of 18 at 1.6 eV. It is already over 1 at 0.3 eV, the lowest energy that is looked at, so no onset is given.", "At 633 nm, by axis, ε is 13 + 15i along a, 0.60 + 21i along b and 10 + 16i along c. Depending on the polarisation, it reflects 44% along a, 54% along b and 45% along c, a contrast of 11 points by the unrounded values.", "The absorption of a small sphere of it in water has no strong, clear peak between 0.5 and 5 eV, but rises to 99 μm² per μm³ by 5 eV. The sphere's plasmon needs ε₁ near −3.5 and a small ε₂.", "From 2.69 eV to 3.73 eV, ε₁ is negative for one polarisation and positive for another, and that is the widest of several such stretches. But to count as hyperbolic it has to be larger in size than ε₂ in both, and no such range is 0.05 eV wide. Within that stretch it comes nearest at 3.00 eV, where ε is 1.8 + 10i along a, 2.5 + 9.2i along b and −3.4 + 11i along c."]}, "run_times": {"this_property": ["r²SCAN single point with independent-particle optics (5 atoms, 360 k-points, 93 bands, k·p interpolation between the k-points): 57 s on 4 vCPUs (AMD EPYC)."]}}